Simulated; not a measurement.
{"material": "A free film of anatase (I4₁/amd) TiO2 with (001) faces, 5 layers of cations thick, at its crystal's own lattice, bare", "series": ["A free film of anatase (I4₁/amd) TiO2 with (001) faces, at its crystal's own lattice, bare. What changes is the thickness."], "method": "Plane-wave PAW DFT in VASP 6.6.1, with static nuclei and a 600 eV cutoff, on a neutral periodic film of Ti5O10 with 14 Å of vacuum and a dipole correction. It was cut from the crystal's r²SCAN+rVV10 structure (indexed on a cell of 3.775, 3.775 and 9.530 Å at 90.0°, 90.0° and 90.0°), with a face of 3.775 × 3.775 Å at 90.0°. Energies are on a 2×3 k-mesh that is shifted off Γ. Levels are on a 4×4 one with Γ, which can miss a band's edge, and so are HSE06's energies, as differences from r²SCAN+rVV10's. One-shot HSE06 is HSE06's energy and levels on r²SCAN+rVV10's orbitals, without self-consistency. There is no vibrational energy, substrate or electrode. The learned potential PET-MAD, with an electrostatic term of ours, relaxed 129 arrangements of a face on 1 cut between the layers of cations, with the inside held, and then 18 whole films. With its steps, r²SCAN+rVV10 relaxed 1 structure. No larger cell was searched, and no other phase unless the film fell into it. Every atom was free, with no symmetry. The other functionals' values are single points on that structure and on its crystal's. By our own marks, a film keeps its phase if at most a twentieth of its middle layers' bonds break, as few are new, and as vectors they lie within 0.35 Å of the crystal's on average. A bond that moves by over 1.2 Å counts as broken.", "known_errors": ["r²SCAN+rVV10's bare surface energies, as means over Wulff shapes, against 17 measured on oxides, nearly all by calorimetry on powders: 28% off on average (our mark is 25%), and 7 are too large in size; the changes between them are 79% off (mark 50%), and 37 of 49 go the right way. This missed our marks. The measurements disagree too: monoclinic ZrO2 has 3.45 J/m² by its heat of solution (Radha et al., 2009), and 1.93 by that of adsorbing water (Drazin and Castro, 2015).", "r²SCAN+rVV10's shifts of the outer atoms, against 18 from diffraction on TiO2, Al2O3, MgO and ZnO: 64% off on average (our mark is 40%), and 12 are too large in size; 16 of 18 have the right sign. This missed our marks.", "The crystals' ionisation energies in HSE06, one-shot or self-consistent, against 9 from photoemission on oxides and GaN: 7% off on average (our mark is 10%), and 3 are too large in size; the changes between them are 71% off (mark 50%), and 24 of 27 go the right way. This missed our marks.", "A search with twice the effort, from another seed, found a lower form, by over 0.02 J/m², in 0 of 40 bare films that keep their phase. The largest gain was 0.00 J/m², or 0% of their mean surface energy.", "The records give the forms so found, but a film with no such start may have missed as much.", "In PBEsol, Quantum ESPRESSO's energies for each area differ from VASP's by 1.1% on average, in 82 of our bare films.", "On average over the 83 of our bare TiO2 films that had both, one-shot HSE06 differs from self-consistent HSE06 by 1.2% in the energy for each area, -0.04 eV (-0.4%) in the ionisation energy and +0.40 eV (+10.1%) in the gap.", "All these functionals put the anatase, brookite and α-PbO₂-type crystals under rutile, but calorimetry has the first two 27 and 7 meV per cation over it (Ranade et al., 2002), so comparisons of TiO2's phases are biased against rutile."], "thickness_at_the_crystal's_density_nm": 1.19, "r²SCAN+rVV10_phase": "Of the 12 bonds that its middle has as cut, it has broken 0, and it has made 0 new. As vectors they lie 0.02 Å from the crystal's. The coordination there is 6.0. So it keeps its phase.", "energies": {"about": "The film's energy over that of its crystal, for the area of its two faces, so it's their mean.", "surface_energy_J_per_m2": {"r²SCAN+rVV10": 1.358, "r²SCAN": 1.176, "PBEsol": 1.099, "LDA": 1.33, "one-shot HSE06": 1.084, "HSE06": 1.095, "spread_as_percent_of_the_main_value": 20}, "the_compound's_usual_phase": "rutile (P4₂/mnm)", "the_film's_energy_over_that_phase's_crystal_meV_per_cation": {"r²SCAN+rVV10": 478.7, "r²SCAN": 375.8, "PBEsol": 327.4, "LDA": 437.4, "one-shot HSE06": 295.0, "HSE06": 297.8}, "its_own_crystal's_part_of_that_meV_per_cation": {"r²SCAN+rVV10": -4.3, "r²SCAN": -42.5, "PBEsol": -63.4, "LDA": -35.8, "one-shot HSE06": -90.5, "HSE06": -91.7}}, "r²SCAN+rVV10_stress": {"about": "The film's stress beyond its crystal's, as the mean of its two faces. It's positive where a face would shrink, and x is along the cell's first axis.", "surface_stress_N_per_m": {"xx": 2.84, "yy": 2.85, "xy": -0.01}}, "levels_eV": {"the_top's_vacuum_over_the_bottom's": {"r²SCAN+rVV10": 0.0, "r²SCAN": 0.0, "PBEsol": 0.0, "LDA": 0.0, "HSE06": 0.0}, "about_the_edges": "Against the vacuum beside each face. The film's own edges are its last filled and first empty levels, wherever in the film they lie. The crystal's edges are those of the bulk, placed by the mean potential at the middle layers' cations, so they leave out surface states and confinement.", "the_film's_own_edges": {"r²SCAN+rVV10": {"top": {"ionisation_energy": 6.77, "electron_affinity": 4.54}, "bottom": {"ionisation_energy": 6.77, "electron_affinity": 4.54}, "gap": 2.22}, "one-shot HSE06": {"top": {"ionisation_energy": 7.47, "electron_affinity": 3.71}, "bottom": {"ionisation_energy": 7.47, "electron_affinity": 3.71}, "gap": 3.76}, "HSE06": {"top": {"ionisation_energy": 7.45, "electron_affinity": 4.1}, "bottom": {"ionisation_energy": 7.45, "electron_affinity": 4.1}, "gap": 3.35}}, "the_crystal's_edges": {"r²SCAN+rVV10": {"top": {"ionisation_energy": 7.22, "electron_affinity": 4.68}, "bottom": {"ionisation_energy": 7.22, "electron_affinity": 4.68}, "gap": 2.55}, "one-shot HSE06": {"top": {"ionisation_energy": 7.92, "electron_affinity": 3.86}, "bottom": {"ionisation_energy": 7.92, "electron_affinity": 3.86}, "gap": 4.06}, "HSE06": {"top": {"ionisation_energy": 7.93, "electron_affinity": 4.25}, "bottom": {"ionisation_energy": 7.93, "electron_affinity": 4.26}, "gap": 3.67}}}, "r²SCAN+rVV10_structure": {"about": "Coordinations are Hoppe's effective ones, with their weighted bond lengths. An anion's charge is Bader's, with its hydrogens'. A face's anions are those down to 1.2 Å under its outer layer of cations.", "space_group_within_0.05_A": "C2", "its_cut_leaves_two_like_faces": true, "the_crystal": {"coordination": 6.0, "bond_A": 1.945, "bader_charge_e": 2.36, "anions": ["4 O on 3 cations at 1.95 Å, -1.18 e"]}, "layers_of_cations_from_the_top": {"coordination": [4.2, 6.0, 6.0, 6.0, 4.2], "bond_A": [1.879, 1.944, 1.945, 1.944, 1.879], "bader_charge_e": [2.28, 2.36, 2.37, 2.36, 2.28]}, "spacings_between_them_A": [2.317, 2.394, 2.393, 2.318], "their_changes_from_the_crystal's_percent": [-2.8, 0.5, 0.4, -2.7], "each_face's_anions_and_any_foreign_ones_inside": {"top": ["1 O on 2 cations at 1.97 Å, -1.09 e", "1 O on 3 cations at 1.94 Å, -1.19 e"], "bottom": ["1 O on 2 cations at 1.97 Å, -1.09 e", "1 O on 3 cations at 1.94 Å, -1.19 e"]}, "cell_A": [[3.775, 0.0, 0.0], [0.0, 3.775, 0.0], [0.0, 0.0, 24.5]], "fractional_positions": {"O": "0.4561 0.0030 0.7148; 0.9577 0.5032 0.6775; 0.0316 0.0033 0.6138; 0.5073 0.5036 0.5808; 0.0055 0.5045 0.5165; 0.5063 0.0048 0.4835; 0.5019 0.5028 0.4192; 0.0027 0.9790 0.3862; 0.5028 0.0508 0.3225; 0.0028 0.5529 0.2852", "Ti": "0.0188 0.0032 0.6923; 0.9978 0.5029 0.5977; 0.5055 0.5051 0.5000; 0.5028 0.0121 0.4023; 0.0026 0.9904 0.3077"}}, "run_times": ["a crystal's r²SCAN+rVV10 relaxation in VASP, with steps from PET-MAD, 2 runs (6 atoms): 218 to 370 s each on 8 vCPUs (AMD EPYC, Intel Xeon).", "a search of the faces with the learned potential PET-MAD, 2 runs (15 atoms): 72 to 87 s each on 16 vCPUs (AMD EPYC).", "a film's r²SCAN+rVV10 relaxation in VASP, with steps from PET-MAD (15 atoms): 290 s on 8 vCPUs (AMD EPYC).", "a film's single points in VASP, in r²SCAN+rVV10, r²SCAN, PBEsol and the LDA, with Bader's charges by critic2 (15 atoms): 282 s on 8 vCPUs (AMD EPYC).", "a film's one-shot HSE06 single point in VASP, after one in r²SCAN+rVV10 (15 atoms): 315 s on 16 vCPUs (Intel Xeon).", "a film's HSE06 single point in VASP, after one in r²SCAN+rVV10 (15 atoms): 5,423 s on 16 vCPUs (AMD EPYC).", "a crystal's single points in VASP, in r²SCAN+rVV10, r²SCAN, PBEsol and the LDA, with Bader's charges by critic2, 3 runs (6 atoms): 78 to 302 s each on 8 vCPUs (AMD EPYC).", "a crystal's one-shot HSE06 single point in VASP, after one in r²SCAN+rVV10, 3 runs (6 atoms): 133 to 351 s each on 8 vCPUs (AMD EPYC).", "a crystal's HSE06 single point in VASP, after one in r²SCAN+rVV10, 2 runs (6 atoms): 1,172 to 1,873 s each on 16 vCPUs (AMD EPYC).", "a crystal's HSE06 single point in VASP, after one in r²SCAN+rVV10 (6 atoms): 2,179 s on 32 vCPUs (AMD EPYC)."]}